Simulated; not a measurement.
{"material": "Pnma LaYO₃(001) on Im-3m Mo(110)", "what": "A dielectric film's permittivity, and the inverse capacitance of its ideal interface, calculated in r²SCAN+rVV10", "check_against_measurements": "The interface capacitance from this method failed its check against measurements, so it is only an ideal, abrupt interface's and shouldn't be taken for a real device's. On six measured capacitors it did worse than guessing, being about 60 m²/F too low for two of amorphous Al₂O₃, for which sapphire stood in, and from 7 too low to 9 too high for the others. The permittivities were far better than guessing, but also missed the bars that were set beforehand: the static one through a few crystals with soft modes, and the electronic one narrowly.", "cell": {"method": "Both lattices are from r²SCAN+rVV10 in VASP, and the electrode is strained to fit the film. This is the pair's smallest fit, whose faces needn't be those that would grow. The learned potential PET-MAD, with D3's dispersion, relaxed 32 placings and chose the endings and how the two lie. r²SCAN+rVV10 in our DFT code then relaxed the stack to 0.01 eV/Å, within any symmetry that it nearly had, and with the electrode's last 3 Å held where that potential left it. The DFT runs have no spin. It wasn't searched for unstable modes, and nothing tests whether the two would react.", "film": {"bulk_lattice_lengths_A": [6.075, 8.487, 5.868], "atoms": 90, "thickness_between_outer_atoms_A": 25.0, "plane_at_the_interface_before_relaxing": "3 O"}, "electrode": {"bulk_lattice_lengths_A": [3.149, 3.149, 3.149], "atoms": 40, "thickness_between_outer_atoms_A": 9.5, "plane_at_the_interface_before_relaxing": "8 Mo", "strain_in_the_plane": "−3.5% and −4.7%"}, "shortest_distance_across": "1.97 Å, from the electrode's Mo to the film's O"}, "definitions": "The permittivity is along the film's normal. For a film of thickness t, 1/C per area is t/(ε ε₀) plus this one interface's inverse capacitance, and a capacitor's other interface adds its own. t counts from where the film would begin if all its atoms had the density of its middle, and each Å by which that plane is moved into the film adds 11.29/ε m²/F. A negative value only means that the film acts thinner than t. The added oxide thickness is the same quantity in Å of SiO₂. The electrode's imperfect screening is included. A small part of that, the Fermi level's rise within its bands, was worked out from its levels outside the program. Here t counts from 1.23 Å above the electrode's highest atom. Our DFT code's own output counts t from the input's dielectric_boundary, midway between the two sides, and lacks that small part, so it prints another value.", "with_relaxed_ions": {"method": "r²SCAN+rVV10, on 4×3 k-points with 0.15 eV of Gaussian smearing. A charged sheet over the film draws in 3×10¹² holes per cm², and the values come from a straight line through the potential's change in the film. The ions relax in its field, at 0 K, with the film free along its normal and in shear but clamped in its plane. Constant forces cancel those that the first relaxation left. Electrons were tried first, with frozen ions, and gave no value.", "program": "Our DFT code (PAW, 500 eV)", "known_error": "The permittivity was a median of 4% from measurements at room temperature, on 39 crystals, but four of the five measured above 30 came out 18 to 110% too high. The inverse capacitance failed its check, and in trials on about 40 stacks a thicker film, a tighter relaxation or an electrode's finer k-mesh moved it by up to 0.8 m²/F, but for one that then fell into another structure.", "warnings": ["Some of these results are doubtful; see the notes after them."], "why_null": "The film is too thin or uneven for one permittivity, which varies by 5% in its middle.", "errors_from_the_lines_bend_and_any_leak_alone": {"permittivity": 2.0, "inverse_capacitance_m2_per_F": 0.3}, "static_permittivity": null, "inverse_interface_capacitance_m2_per_F": 0.4, "added_oxide_thickness_A": 0.1, "notes_on_the_results": {"warnings": ["The gate stack's results may be inaccurate because the permittivity varies by 5.4% near the middle of the film. Use a thicker film of one material.", "So high a permittivity rests on a soft mode, and is very sensitive to the lattice and the temperature."]}}, "with_frozen_ions": {"method": "r²SCAN+rVV10, on 4×3 k-points with 0.15 eV of Gaussian smearing. A charged sheet over the film draws in 3×10¹² holes per cm², and the values come from a straight line through the potential's change in the film. The ions are frozen. Electrons were tried first, with frozen ions, and gave no value.", "program": "Our DFT code (PAW, 500 eV)", "known_error": "The permittivity was 5% too high on average, against 36 measured crystals. This inverse capacitance wasn't compared with measurements. A k-mesh twice as fine moved it by up to 0.3 m²/F on ten electrodes. VASP repeated it within 0.5 on five of the six stacks that had a value in both codes.", "errors_from_the_lines_bend_and_any_leak_alone": {"permittivity": 0.006, "inverse_capacitance_m2_per_F": 0.05}, "electronic_permittivity": 4.39, "inverse_interface_capacitance_m2_per_F": -0.8, "added_oxide_thickness_A": -0.3}, "bulk_crystal": {"method": "The dielectric response of the film's bulk crystal in r²SCAN+rVV10, along the film's normal, at 0 K and in a fixed cell", "program": "our DFT code", "known_error": "Against measurements, the electronic value was 5% too high on average (41 crystals). The static one was a median of 5% off (43), but up to 60% too high where a mode is soft, and over three times too high in rutile.", "warnings": ["Some of these results are doubtful; see the notes after them."], "pressure_at_this_lattice_GPa": 0.1, "static_permittivity": 30.7, "electronic_permittivity": 4.38, "notes_on_the_results": {"warnings": ["The static dielectric tensor may be off by 0.3% because a polar mode is soft. Rerun with .accuracy('high') and without any SCF tolerance, then compare the two tensors."]}}, "structure": {"about": "As relaxed above. The first 90 atoms are the film's.", "cell_in_the_plane_A": [[6.075, 0.0], [0.0, 8.487]], "symbols": "O O O La Y Y La O O O O O O La Y Y La O O O O O O La Y Y La O O O O O O La Y Y La O O O O O O La Y Y La O O O O O O La Y Y La O O O O O O La Y Y La O O O O O O La Y Y La O O O O O O La Y Y La O O O Mo Mo Mo Mo Mo Mo Mo Mo Mo Mo Mo Mo Mo Mo Mo Mo Mo Mo Mo Mo Mo Mo Mo Mo Mo Mo Mo Mo Mo Mo Mo Mo Mo Mo Mo Mo Mo Mo Mo Mo", "positions_A": "2.29 4.05 42.42; 2.29 0.19 42.42; 0.55 6.36 42.06; 3.30 2.12 41.71; 0.26 8.46 41.58; 0.26 4.27 41.58; 2.95 6.36 41.83; 5.73 2.12 41.33; 4.36 4.86 40.52; 4.36 7.86 40.52; 1.08 4.58 39.64; 1.08 8.15 39.64; 2.75 2.12 39.50; 5.79 6.36 38.86; 3.11 8.47 38.74; 3.11 4.25 38.74; 0.39 2.12 38.58; 3.43 6.36 37.98; 4.91 3.61 37.56; 4.91 0.63 37.56; 1.90 3.62 36.94; 1.90 0.62 36.94; 0.40 6.36 36.56; 3.40 2.12 35.89; 0.05 -0.01 35.80; 0.05 4.25 35.80; 2.78 6.36 35.68; 5.79 2.12 35.02; 4.27 4.83 34.67; 4.27 7.90 34.67; 1.25 4.83 34.00; 1.25 7.89 34.00; 2.74 2.12 33.60; 5.83 6.36 32.95; 3.10 0.00 32.86; 3.10 4.24 32.86; 0.37 2.12 32.77; 3.46 6.36 32.10; 4.97 3.67 31.74; 4.97 0.57 31.74; 1.93 3.67 31.04; 1.93 0.57 31.04; 0.42 6.36 30.68; 3.40 2.12 30.01; 0.06 0.00 29.92; 0.06 4.24 29.92; 2.80 6.36 29.84; 5.78 2.12 29.17; 4.27 4.82 28.80; 4.27 7.90 28.80; 1.24 4.82 28.11; 1.24 7.91 28.11; 2.74 2.12 27.74; 5.84 6.36 27.07; 3.10 -0.01 26.99; 3.10 4.25 26.99; 0.37 2.12 26.90; 3.46 6.36 26.23; 4.96 3.66 25.86; 4.96 0.58 25.86; 1.93 3.66 25.18; 1.93 0.58 25.18; 0.42 6.36 24.82; 3.42 2.12 24.16; 0.07 0.00 24.05; 0.07 4.24 24.05; 2.80 6.36 23.95; 5.79 2.12 23.30; 4.30 4.83 22.91; 4.30 7.90 22.91; 1.26 4.85 22.26; 1.26 7.87 22.26; 2.76 2.12 21.87; 5.85 6.36 21.21; 3.10 0.01 21.12; 3.10 4.23 21.12; 0.36 2.12 21.00; 3.47 6.36 20.38; 4.98 3.70 20.00; 4.98 0.54 20.00; 1.81 3.65 19.36; 1.81 0.59 19.36; 0.42 6.36 18.85; 3.32 2.12 18.27; 6.11 8.47 18.16; 6.11 4.25 18.16; 2.85 6.36 18.14; 5.65 2.12 17.49; 3.99 4.43 17.42; 3.99 8.30 17.42; 2.55 2.12 6.00; 4.07 2.12 8.24; 2.55 2.12 10.53; 4.09 2.12 12.93; 2.55 2.12 15.02; 2.55 6.36 6.00; 4.07 6.36 8.24; 2.55 6.36 10.52; 4.07 6.36 12.85; 2.53 6.36 14.97; 4.07 4.24 6.00; 5.59 4.24 8.24; 4.08 4.24 10.56; 5.57 4.21 12.86; 3.98 4.30 15.45; 5.59 2.12 6.00; 1.03 2.12 8.24; 5.59 2.12 10.54; 1.03 2.12 12.82; 5.70 2.12 15.48; 4.07 8.48 6.00; 5.59 8.48 8.24; 4.08 0.00 10.56; 5.57 0.03 12.86; 3.98 8.43 15.45; 5.59 6.36 6.00; 1.03 6.36 8.24; 5.59 6.36 10.55; 1.02 6.36 12.81; 5.65 6.36 15.04; 1.03 4.24 6.00; 2.55 4.24 8.24; 1.04 4.24 10.54; 2.55 4.24 12.79; 1.03 4.22 15.02; 1.03 8.48 6.00; 2.55 8.48 8.24; 1.04 8.48 10.54; 2.55 8.49 12.79; 1.03 0.02 15.02"}, "run_times": ["structure search with the learned potential PET-MAD and D3 (130 atoms): 194 s on 16 vCPUs (AMD EPYC).", "r²SCAN+rVV10 relaxation of the stack in our DFT code (130 atoms): 914 s on 16 vCPUs (AMD EPYC).", "r²SCAN+rVV10 gating of the stack with frozen ions in our DFT code, 2 runs (130 atoms): 816 to 878 s each on 16 vCPUs (AMD EPYC).", "r²SCAN+rVV10 gating of the stack with relaxed ions in our DFT code (130 atoms): 1,589 s on 32 vCPUs (AMD EPYC).", "r²SCAN+rVV10 dielectric response of the bulk crystal in our DFT code (20 atoms): 136 s on 16 vCPUs (AMD EPYC)."]}